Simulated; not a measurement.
{"formula": "Pu2Br2F3", "space_group": "C2/m", "property": "magnetic ground state among collinear orders", "method": {"name": "r²SCAN", "program": "dft", "known_error": "On compounds of Ce, Yb and the actinides in our tests, it told rightly whether a magnet has a net moment or is an antiferromagnet in 29 of 41, and gave moments to 30 of 43 that have no magnetic order."}, "notes": ["The moments are spins alone, and a site's is that within a sphere whose radius is about 0.4 of its atom's shortest bond.", "The values with spin–orbit coupling rest on a further run, with no atom moved and the spins started along c. All the others leave it out. A small change in an actinide's spin doesn't show that the coupling matters little.", "A partly filled 5f shell has several states in r²SCAN, and a calculation can end in one that is up to 0.1 eV per atom above the lowest, with another gap and another ranking of the magnetic orders.", "The moments on plutonium are the spins alone, without the orbital moment, which opposes the spin and is usually as large or larger. The real moments on plutonium, and their order, may be quite different, or they may vanish. With five 5f electrons plutonium's real moment is about 1 μB at most, and with six it is zero, so a larger spin here doesn't mean a larger real moment.", "r²SCAN puts the filled 5f levels of plutonium too high and the empty ones too low, so the real gap may be much wider than r²SCAN's, as it was by 1.5 to 2 eV in our tests of three dioxides."], "caution": "Some of these results are doubtful; see the notes after them.", "structure": {"cell": {"a": 10.976, "b": 3.949, "c": 7.223, "beta": 116.65}, "sites": [["Pu", "4i", 0.3507, 0, 0.7751], ["Br", "4i", 0.3684, 0, 0.2191], ["F", "2a", 0, 0, 0], ["F", "4i", 0.1645, 0, 0.4263]], "relaxed_in": "r²SCAN", "starting_structure": "a calculated one from the Alexandria database"}, "values": {"magnetic_order": "antiferromagnetic", "kind_of_order_is_decided_in_this_method": true, "net_moment_μB_per_formula_unit": 0.0, "site_moments_μB": {"Pu": [4.78, -4.78]}, "with_spin_orbit": {"sizes_of_spin_moments_μB": {"Pu": 4.62}}, "without_it_on_the_same_k_points": {"sizes_of_spin_moments_μB": {"Pu": 4.78}}}, "ground_state": {"method": "r²SCAN", "program": "dft", "energy_above_hull_meV_per_atom": 35}, "notes_on_the_results": {"notes": ["By their coarse meshes of k-points, the list's energies can be several meV off.", "Spins are parallel out to 3.43 Å, and opposed in all of the Pu–Pu pairs at 3.95 Å and in half at 4.09 Å. The spins form (010) layers 2.0 Å apart, two up and two down. The pairs that Br or F bridges at over 140° are Pu–F–Pu at 5.23 Å (180°), all opposed; and Pu–Br–Pu at 5.83 Å (141°), half opposed.", "This is the lowest state found from 14 collinear starts. The list's distances and energies, per Pu, are from rougher runs with fewer k-points, on the structure relaxed from parallel spins. With the two compared states relaxed and with the full k-points, this state lies 1.9 meV per Pu below parallel spins. The list leaves out further states, from +1.7 up. In the list, the state at +126 is a metal.", "The ground state's band edges weren't searched for again with spin–orbit coupling, so its gap with that may be too wide."]}}